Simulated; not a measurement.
{"formula": "MnSO4·5H2O", "space_group": "P-1", "property": "dielectric response", "method": {"name": "r²SCAN+U+rVV10 (U = 1.7 eV on Mn) finite displacements for the vibrations and the Born charges, by forces and Berry phases, and HSE06 perturbation theory for the electronic permittivity, at 0 K, in its magnetic order", "program": "dft", "known_error": "In our tests of this method on magnetic insulators in which HSE06 gave a value, most of them with a U, the electronic permittivity was typically 5% from the measured one (12 crystals, whose mean errors reached 10%), and the static one typically 7% (15, many measured at room temperature, whose mean errors reached 21%), but no tested crystal was molecular or hydrogen-bonded or was made of layers or chains."}, "notes": ["Perturbation theory here doesn't take r²SCAN with spin, so the electronic permittivity is HSE06's, on the same structure.", "Harmonic stretches of bonds to H lie several per cent above the real ones.", "Any group that turns in the real crystal, and would add to the static permittivity, is held here in one orientation.", "The indices and the reflectance, at normal incidence, hold well below the gap and above the vibrations, and the polarisability is by Clausius and Mossotti's relation. A single permittivity is a mean over directions, and the single index and the reflectance follow from the mean electronic permittivity. The principal indices are listed lowest first, and the birefringence is their spread.", "Tensors have x along a and y in the plane of a and b, and a Born tensor is that of the atom at its site's listed position, with a row for each direction of the field. An element's sites are numbered in the structure's order.", "The listed frequencies are harmonic, at Γ and transverse, with each degenerate set given once. Stability away from Γ wasn't calculated.", "The remaining notes are on the crystal's structure and ground state.", "In our tests on oxides of divalent Mn or Ni, the gap in r²SCAN with a U was mostly too narrow, by up to 1.8 eV.", "r²SCAN+U+rVV10 can choose the wrong magnetic order, or give one to a crystal that really has none."], "caution": "The crystal's structure or ground state is in some doubt; see the notes after the results.", "structure": {"cell": {"a": 6.11, "b": 6.227, "c": 10.504, "alpha": 75.79, "beta": 82.08, "gamma": 70.4}, "sites": [["Mn", "1a", 0, 0, 0], ["Mn", "1g", 0, 0.5, 0.5], ["H", "2i", 0.0956, 0.33, 0.1046], ["H", "2i", 0.1365, 0.1398, 0.7097], ["H", "2i", 0.1774, 0.6201, 0.8754], ["H", "2i", 0.2236, 0.8036, 0.5139], ["H", "2i", 0.2551, 0.9317, 0.2964], ["H", "2i", 0.2672, 0.6126, 0.6466], ["H", "2i", 0.28, 0.12, 0.3625], ["H", "2i", 0.3693, 0.1408, 0.628], ["H", "2i", 0.3769, 0.1649, 0.8685], ["H", "2i", 0.4543, 0.8879, 0.8882], ["S", "2i", 0.3482, 0.531, 0.2122], ["O", "2i", 0.0313, 0.7295, 0.902], ["O", "2i", 0.156, 0.6969, 0.5791], ["O", "2i", 0.1758, 0.7679, 0.1776], ["O", "2i", 0.2011, 0.1771, 0.6206], ["O", "2i", 0.291, 0.4207, 0.3492], ["O", "2i", 0.324, 0.0278, 0.8981], ["O", "2i", 0.3308, 0.9526, 0.366], ["O", "2i", 0.3443, 0.3864, 0.1211], ["O", "2i", 0.4169, 0.4434, 0.7952]], "relaxed_in": "r²SCAN+U+rVV10 (U = 1.7 eV on Mn)", "starting_structure": "a measured one from the Crystallography Open Database"}, "values": {"static_permittivity": 6.17, "electronic_permittivity": 2.3, "ionic_permittivity": 3.88, "refractive_index": 1.52, "principal_refractive_indices": [1.503, 1.519, 1.524], "birefringence": 0.02, "reflectance_below_the_gap": 0.042, "electronic_polarisability_Å3_per_formula_unit": 13.1, "static_permittivity_tensor": [[5.37, -0.17, 0.41], [-0.17, 5.97, -0.8], [0.41, -0.8, 7.19]], "electronic_permittivity_tensor": [[2.32, 0, -0.02], [0, 2.31, -0.01], [-0.02, -0.01, 2.27]], "born_charges_e": [{"site": "Mn1", "mean": 2.39, "tensor": [[2.3, -0.09, 0.1], [-0.15, 2.39, -0.25], [0.02, 0, 2.47]]}, {"site": "Mn2", "mean": 2.3, "tensor": [[2.3, -0.04, -0.01], [0.01, 2.12, 0.06], [-0.26, 0.14, 2.48]]}, {"site": "H1", "mean": 0.66, "tensor": [[1.21, 0.23, 0.1], [0.39, 0.37, -0.03], [0.25, 0, 0.39]]}, {"site": "H2", "mean": 0.51, "tensor": [[0.55, -0.07, -0.11], [-0.09, 0.41, 0.05], [-0.12, 0.04, 0.56]]}, {"site": "H3", "mean": 0.62, "tensor": [[0.75, -0.46, -0.26], [-0.39, 0.58, 0.17], [-0.22, 0.16, 0.52]]}, {"site": "H4", "mean": 0.6, "tensor": [[0.4, 0.15, -0.31], [0.13, 0.53, -0.25], [-0.27, -0.24, 0.87]]}, {"site": "H5", "mean": 0.49, "tensor": [[0.44, 0.17, 0.11], [0.21, 0.56, 0.23], [0.1, 0.2, 0.48]]}, {"site": "H6", "mean": 0.55, "tensor": [[0.51, -0.21, 0.41], [-0.11, 0.39, -0.12], [0.28, -0.18, 0.76]]}, {"site": "H7", "mean": 0.56, "tensor": [[0.4, 0.16, -0.07], [0.16, 0.95, 0], [-0.11, -0.12, 0.34]]}, {"site": "H8", "mean": 0.63, "tensor": [[1.12, -0.2, 0.04], [-0.28, 0.43, 0.01], [0.06, 0, 0.32]]}, {"site": "H9", "mean": 0.61, "tensor": [[0.52, 0.47, -0.14], [0.31, 0.82, -0.21], [-0.07, -0.23, 0.49]]}, {"site": "H10", "mean": 0.63, "tensor": [[0.34, -0.25, 0.01], [-0.3, 1.15, 0.07], [-0.03, 0.18, 0.39]]}, {"site": "S", "mean": 3.55, "tensor": [[3.61, 0.15, -0.16], [0.01, 3.57, 0.14], [-0.02, -0.14, 3.46]]}, {"site": "O1", "mean": -1.18, "tensor": [[-1.42, 0.04, 0.01], [-0.06, -1.16, -0.17], [-0.07, -0.2, -0.95]]}, {"site": "O2", "mean": -1.09, "tensor": [[-1.02, -0.16, -0.15], [-0.17, -1.0, 0.08], [-0.05, 0.14, -1.25]]}, {"site": "O3", "mean": -1.56, "tensor": [[-1.28, 0.5, -0.24], [0.54, -2.1, 0.36], [-0.26, 0.34, -1.3]]}, {"site": "O4", "mean": -1.05, "tensor": [[-1.23, 0.2, -0.02], [0.26, -1.01, 0.09], [0.01, 0.13, -0.92]]}, {"site": "O5", "mean": -1.53, "tensor": [[-1.17, -0.07, 0.57], [-0.11, -1.22, 0.21], [0.58, 0.23, -2.21]]}, {"site": "O6", "mean": -1.16, "tensor": [[-1.12, -0.1, 0.17], [0.03, -1.35, 0.11], [0.16, 0.03, -1.01]]}, {"site": "O7", "mean": -1.05, "tensor": [[-1.09, -0.13, 0.12], [-0.12, -1.11, -0.02], [0.1, 0.04, -0.95]]}, {"site": "O8", "mean": -1.51, "tensor": [[-1.33, -0.28, -0.23], [-0.34, -1.86, -0.64], [-0.29, -0.59, -1.33]]}, {"site": "O9", "mean": -1.62, "tensor": [[-2.49, -0.08, 0.12], [0, -1.22, 0.03], [0.12, 0.12, -1.14]]}], "infrared_active_frequencies_cm-1": [62, 74, 94, 97, 112, 125, 133, 139, 142, 146, 154, 173, 175, 184, 197, 218, 223, 241, 244, 271, 375, 379, 397, 417, 432, 451, 457, 472, 490, 532, 550, 575, 596, 611, 617, 629, 643, 677, 695, 720, 734, 783, 853, 877, 984, 1077, 1091, 1118, 1619, 1634, 1636, 1653, 1678, 3320, 3375, 3409, 3434, 3452, 3480, 3557, 3569, 3621, 3702], "permittivity_that_each_adds": [0.02, 0.73, 0.09, 0.06, 0.0, 0.12, 0.09, 0.09, 0.27, 0.06, 0.0, 0.12, 0.04, 0.21, 0.1, 0.22, 0.19, 0.02, 0.16, 0.02, 0.0, 0.04, 0.06, 0.0, 0.01, 0.09, 0.06, 0.06, 0.08, 0.13, 0.02, 0.11, 0.01, 0.05, 0.01, 0.0, 0.0, 0.07, 0.06, 0.0, 0.02, 0.01, 0.02, 0.02, 0.0, 0.08, 0.07, 0.06, 0.01, 0.0, 0.0, 0.0, 0.0, 0.01, 0.01, 0.01, 0.0, 0.02, 0.01, 0.01, 0.01, 0.01, 0.0], "other_optical_frequencies_cm-1": [64, 90, 94, 107, 113, 132, 141, 144, 159, 168, 170, 185, 202, 216, 236, 241, 267, 321, 341, 367, 389, 429, 445, 458, 482, 501, 555, 583, 602, 605, 620, 626, 651, 672, 699, 705, 723, 753, 802, 835, 883, 984, 1079, 1102, 1152, 1629, 1632, 1642, 1653, 1674, 3315, 3371, 3398, 3437, 3455, 3486, 3550, 3573, 3623, 3709], "highest_polar_longitudinal_frequency_cm-1": 3713}, "measured": ["Measured: refractive index 1.508 (triclinic, at 589 nm).", "Measured: refractive index 1.495 (at 589 nm).", "Measured: refractive index 1.508 (triclinic, at 589 nm, anisotropic crystal)."], "ground_state": {"method": "r²SCAN+U+rVV10", "program": "dft", "energy_above_hull_meV_per_atom": 0, "magnetic_order": "ferromagnetic", "kind_of_order_is_decided_in_this_method": false}, "notes_on_the_results": {"notes": ["Of the 3.88 that the ions add to the mean permittivity, 0.73 comes from the vibration at 74 cm⁻¹ (kinetic energy 64% O and 27% Mn). The polar vibrations' mean frequency, weighted by what each adds and taken over inverse squares, is 135 cm⁻¹.", "The lowest optical vibration's kinetic energy is 67% O and 28% Mn, and the highest one's 94% H.", "The structure's symmetry forbids piezoelectricity.", "For comparison, the crystal was relaxed again and calculated wholly in PBEsol, with a U of 3.9 eV on Mn, without dispersion forces. Its volume there is 1.6% larger. Its gap on the k-mesh is then 3.65 eV. That gives a mean electronic permittivity of 2.46 and a static one of 7.52, with the lowest vibration at 50 cm⁻¹. That relaxation, and any run in PBEsol with phonons or Berry phases, count in this record's times, but not in its values.", "The remaining notes are on the crystal's structure and ground state.", "The magnetic order is undecided, since the lowest states are too close to rank with confidence.", "The gap depends on the order: in r²SCAN+U+rVV10 and on the same k-points, another state, with opposed spins and no net moment, has a gap that is 0.18 eV wider."]}, "run_times": {"this_property": ["r²SCAN+U+rVV10 finite-difference Γ-point phonons with their ground state (42 atoms, 32 k-points, spin-polarised): 24 min on 16 vCPUs (AMD EPYC).", "r²SCAN+U+rVV10 single point with Berry-phase polarisation, 127 runs (42 atoms, 48 k-points, spin-polarised): 17 to 62 s each on 16 vCPUs (AMD EPYC), summing to 54 min.", "HSE06 single point (42 atoms, 8 k-points, spin-polarised): 27 s on 16 vCPUs (AMD EPYC).", "HSE06 DFPT permittivity and Born charges with their ground state (42 atoms, 8 k-points, further k-points of its own for the field's response, spin-polarised): 4.4 min on 32 vCPUs (AMD EPYC).", "PBEsol+U single point (42 atoms, 32 k-points, spin-polarised): 8 s on 16 vCPUs (AMD EPYC).", "PBEsol+U relaxation, 2 runs (42 atoms, spin-polarised): 28 s (32 k-points, 9 steps) and 30 s (108 k-points, 2 steps) on 16 vCPUs (AMD EPYC).", "PBEsol+U single point with band energies, 2 runs (42 atoms, 108 k-points, spin-polarised): 22 s (bands at 29 k-points) and 52 s (bands at 134 k-points) on 16 vCPUs (AMD EPYC).", "PBEsol+U DFPT Γ-point phonons, permittivity and Born charges with their ground state (42 atoms, 32 k-points, further k-points of its own for the field's response, spin-polarised): 2.7 min on 16 vCPUs (AMD EPYC).", "Together these used 25 vCPU-hours."]}}